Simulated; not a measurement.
{"formula": "PbMnH2Cl8", "space_group": "C2/m", "property": "magnetic ordering temperature, exchange couplings and magnons", "method": {"name": "r²SCAN+U+rVV10 (U = 1.7 eV on Mn) fit to collinear orders' energies, with a classical Monte Carlo", "program": "The DFT code and UppASD 6.0.2", "known_error": "On oxides and fluorides with a U it was mostly too low, and came within a quarter of the measured ordering temperature for 7 of 9 in our first test but only 1 of 11 in a second, where it gave 0.1 to 2 times the measured one, and it was far too high for a ferromagnetic iodide."}, "notes": ["These values belong to the calculated collinear order, which may well not be the real one, and another order would have others.", "The couplings are from the energies of collinear orders, with the relaxed crystal held. 10 runs were made, in cells of up to 24 atoms. The k-meshes have 18 to 24 points.", "The Curie–Weiss temperature is much rougher than an ordering temperature, and can have the wrong sign where couplings compete.", "With the same couplings, quantum spins S would have mean-field and Curie–Weiss temperatures (S + 1)/S times as large as these classical ones.", "With a U the couplings and magnons may still be too strong. Classical spins order too low, which can hide that in the temperature.", "The values leave out spin–orbit coupling.", "The remaining notes are on the crystal's structure and ground state.", "In our tests on five chlorides and bromides, the gap in r²SCAN with a U was up to 1.5 eV too narrow.", "r²SCAN+U+rVV10 can choose the wrong magnetic order, or give one to a crystal that really has none."], "caution": "Some of these results are doubtful; see the notes after them.", "values": {"neel_temperature_K": null}, "structure": {"cell": {"a": 10.005, "b": 7.105, "c": 7.83, "beta": 96.49}, "sites": [["Pb", "2a", 0, 0, 0], ["Mn", "2c", 0, 0, 0.5], ["H", "4i", 0.2679, 0, 0.7784], ["Cl", "4i", 0.2284, 0, 0.5311], ["Cl", "4i", 0.2961, 0, 0.9529], ["Cl", "8j", 0.0025, 0.2336, 0.7035]], "relaxed_in": "r²SCAN+U+rVV10 (U = 1.7 eV on Mn)", "starting_structure": "a calculated one from the Alexandria database"}, "ground_state": {"method": "r²SCAN+U+rVV10", "program": "dft", "energy_above_hull_meV_per_atom": 54, "magnetic_order": "antiferromagnetic"}, "notes_on_the_results": {"notes": ["The fit is too poor for any of the figures below to be given as a value. Such a misfit comes from couplings of more than two spins, from orbitals that are filled differently in different orders, or from longer couplings than could be fitted.", "They are fitted to E = −Σ J e·e over pairs of unit vectors, so a positive J favours parallel spins. There are 3 couplings, out to 7.8 Å, which take in those of longer bonds. The fit misses the energies by 0.21 meV per spin, where those energies span 3.5 meV per spin. The spins are Mn 3.0 μB, by the orders' net moments.", "The chief couplings in meV, each with the first atom's number of such neighbours and how their spins lie: Mn–Mn +0.31 (4 at 6.14 Å, half opposed), −0.26 (2 at 7.11 Å, opposed), −1.11 (2 at 7.83 Å, opposed).", "All of one atom's couplings add up to: Mn +2.74 meV. In such a sum each counts as positive where it favours this order. In the model, parallel spins lie 2.1 meV per spin above this order, with the structure held.", "Cooled in UppASD, the model ends in a spiral or canted state, 0.18 meV per spin below this order. That gain is 11.4% of the cooled state's energy. In that state the Mn–Mn pairs at 6.14 Å that are opposed in this order have a mean cosine of +0.55, and the Mn–Mn pairs at 7.11 Å that are opposed in this order have a mean cosine of −0.37. The gain is under twice what the fit misses its own energies by, so it doesn't show which state is really lower.", "In a classical Monte Carlo (UppASD) the cooled state orders at 6.0 K, against 12 K in mean field. That state isn't the collinear order that was calculated. The Curie–Weiss temperature is −5.9 K for these classical spins.", "The remaining notes are on the crystal's structure and ground state.", "The crystal's relaxation began in space group P-1 with 12 atoms in the primitive cell, and ended within 0.03 Å of the higher symmetry of space group C2/m."]}, "run_times": {"this_property": ["r²SCAN+U+rVV10 single point, 10 runs (24 atoms, spin-polarised): from 11 s (18 k-points) to 27 s (24 k-points) on 16 vCPUs (Intel Xeon), summing to 2.7 min.", "UppASD, classical Heisenberg Monte Carlo temperature scan with the model's ground state (2 spins and 8 couplings per cell, supercells of some thousands of spins): 3.5 min on 16 vCPUs (AMD EPYC).", "Together these used 99 vCPU-minutes."]}}